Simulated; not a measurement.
{"formula": "LaAgTeS", "space_group": "R-3m", "property": "infrared spectrum", "method": {"name": "r²SCAN+rVV10, from the harmonic vibrations at Γ and the Born charges, with the response to a field in r²SCAN", "program": "dft", "known_error": "In our tests of r²SCAN on 200 measured infrared and Raman lines of 41 crystals, half of the frequencies were within 1.6% and nine in ten within 7%, soft ones worst, but no intensity was compared with a measurement."}, "notes": ["By symmetry, the optical modes are 4A1g + 4Eg, seen in Raman spectra alone; and 3A2u + 3Eu, seen in infrared spectra alone.", "Only a few kinds of bond are examined in naming a mode's motion, so it may also stretch others.", "The lines are at their harmonic, transverse frequencies. Stability away from Γ wasn't calculated. Intensities are areas, averaged over directions and for a mole of the formula as it's written. A relative one has the largest as 100, and is null where symmetry forbids the line. Brackets give the direction of the field that is absorbed. Only the main shares of the kinetic energy are given.", "The values leave out spin–orbit coupling.", "The remaining notes are on the crystal's structure and ground state.", "r²SCAN+rVV10 puts Cu's and Ag's filled d levels too high, so such a compound's gap is typically 0.6 to 1.1 eV too narrow, and can close.", "With spin–orbit coupling a gap in r²SCAN+rVV10 is usually too narrow, so it needn't be nearer the real one than the gap without."], "structure": {"cell": {"a": 4.676, "c": 35.118}, "sites": [["Ag", "6c", 0, 0, 0.1928], ["La", "6c", 0, 0, 0.3861], ["Te", "6c", 0, 0, 0.1115], ["S", "6c", 0, 0, 0.3034]], "relaxed_in": "r²SCAN+rVV10", "starting_structure": "a calculated one from the Alexandria database"}, "values": {"infrared_active_lines": 6, "strongest_line_cm-1": 234, "its_intensity_km_per_mol": 757, "total_intensity_km_per_mol": 1386, "highest_polar_longitudinal_frequency_cm-1": 282, "lines": [{"frequency_cm-1": 22, "symmetry": "Eg", "relative_intensity": null, "raman_active": true, "kinetic_energy": "Ag 57%, Te 35%"}, {"frequency_cm-1": 55, "symmetry": "Eu (⊥ c)", "relative_intensity": 0, "raman_active": false, "kinetic_energy": "Ag 53%, La 38%"}, {"frequency_cm-1": 59, "symmetry": "A1g", "relative_intensity": null, "raman_active": true, "kinetic_energy": "Ag 86%", "motion": "stretches Ag–Te"}, {"frequency_cm-1": 75, "symmetry": "Eg", "relative_intensity": null, "raman_active": true, "kinetic_energy": "La 73%, Ag 18%"}, {"frequency_cm-1": 83, "symmetry": "A2u (∥ c)", "relative_intensity": 0, "raman_active": false, "kinetic_energy": "Ag 51%, La 39%"}, {"frequency_cm-1": 94, "symmetry": "Eu (⊥ c)", "relative_intensity": 23, "raman_active": false, "kinetic_energy": "Te 67%, Ag 21%", "motion": "stretches Ag–Te"}, {"frequency_cm-1": 107, "symmetry": "Eg", "relative_intensity": null, "raman_active": true, "kinetic_energy": "Te 63%, Ag 25%", "motion": "stretches Ag–Te"}, {"frequency_cm-1": 112, "symmetry": "A1g", "relative_intensity": null, "raman_active": true, "kinetic_energy": "La 51%, Te 38%"}, {"frequency_cm-1": 116, "symmetry": "A2u (∥ c)", "relative_intensity": 15, "raman_active": false, "kinetic_energy": "Te 65%, Ag 22%", "motion": "stretches Ag–Te"}, {"frequency_cm-1": 152, "symmetry": "A1g", "relative_intensity": null, "raman_active": true, "kinetic_energy": "Te 49%, La 47%"}, {"frequency_cm-1": 234, "symmetry": "Eu (⊥ c)", "relative_intensity": 100, "raman_active": false, "kinetic_energy": "S 83%, La 17%", "motion": "stretches La–S"}, {"frequency_cm-1": 238, "symmetry": "A1g", "relative_intensity": null, "raman_active": true, "kinetic_energy": "S 100%", "motion": "stretches La–S"}, {"frequency_cm-1": 241, "symmetry": "A2u (∥ c)", "relative_intensity": 44, "raman_active": false, "kinetic_energy": "S 84%", "motion": "stretches La–S"}, {"frequency_cm-1": 259, "symmetry": "Eg", "relative_intensity": null, "raman_active": true, "kinetic_energy": "S 91%", "motion": "stretches La–S"}]}, "ground_state": {"method": "r²SCAN+rVV10", "program": "dft", "energy_above_hull_meV_per_atom": 14, "magnetic_order": "none"}, "notes_on_the_results": {"notes": ["The Born charges, as means over directions and each element's atoms, are 1.18 for Ag, 4.30 for La, −2.48 for Te and −2.99 for S."]}, "run_times": {"this_property": ["r²SCAN+rVV10 finite-difference Γ-point phonons with their ground state (8 atoms, 100 k-points): 30 s on 16 vCPUs (AMD EPYC).", "r²SCAN DFPT permittivity and Born charges with their ground state (8 atoms, 100 k-points, further k-points of its own for the field's response): 23 s on 16 vCPUs (AMD EPYC).", "Together these used 14 vCPU-minutes."]}}